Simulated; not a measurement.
{"formula": "Ti2Ni2CuAl5", "space_group": "P4/mbm", "property": "orbital make-up of the electronic states", "method": {"name": "r²SCAN, with Löwdin's projections of the states", "program": "our DFT code", "known_error": "In our tests on 61 crystals, our DFT code and VASP agreed within 0.05 eV on a centre and 1 point on a share nine times in ten, but another choice of orbitals often changes a share by 10 to 60% of itself, and typically moves a centre by 0.1 eV, or by 0.3 for an early metal's d and 0.7 for a metal's p."}, "notes": ["Our DFT code projects the states on free atoms' orbitals, made orthogonal by Löwdin's method, and our own script averages over energy, so counts and shares are approximate.", "A shell's centre is the mean energy of the middle 80% of its filled states, over all its element's atoms, and its marks are the means around their 10% and 90% points. Its count includes its share of the bonds, so a formally empty shell has one too.", "Energies are from the Fermi level, and states are counted down to −12 eV, or −17 for Ti 3d and Al 3p. A shell may have gaps between its marks, so its centre is a mean and needn't be a level. Weight in a distant band can pull a mark far out, and the centre too.", "Densities of states are of both spins, and are converged to about 5%, except beside narrow peaks and in dips. Those at the Fermi level are averaged over about 0.1 eV, so beside a steep edge they take in its tail.", "The rest of the states lies in shells that aren't named, such as most elements' outer s, or in no orbital, as between the atoms. Most metals' empty p shells aren't projected on, so their neighbours' counts and shares take in part of that weight."], "values": {"filled_shells": {"Ti 3d": {"electrons_per_atom": 2.9, "centre_eV": -1.86, "lower_mark_eV": -4.7, "upper_mark_eV": -0.3}, "Ni 3d": {"electrons_per_atom": 8.9, "centre_eV": -2.63, "lower_mark_eV": -3.9, "upper_mark_eV": -1.4}, "Cu 3d": {"electrons_per_atom": 9.7, "centre_eV": -3.68, "lower_mark_eV": -4.5, "upper_mark_eV": -2.5}, "Al 3p": {"electrons_per_atom": 2.5, "centre_eV": -3.79, "lower_mark_eV": -7.7, "upper_mark_eV": -0.9}}, "states_at_the_fermi_level_per_eV_per_atom": 0.33, "mean_states_per_eV_per_atom_in_ranges_from_the_fermi_level": {"−1.5 to 0 eV": 0.54, "−0.3 to 0 eV": 0.38, "0 to 0.3 eV": 0.39, "0 to 1.5 eV": 0.65}, "shares_at_the_fermi_level_percent": {"Ti 3d": 51, "Al 3p": 23, "Ni 3d": 14, "Cu 3d": 2, "the rest": 11}, "states_at_the_fermi_level_per_eV_per_atom_of_its_element": {"Ti 3d": 0.85, "Ni 3d": 0.23, "Cu 3d": 0.052, "Al 3p": 0.15}}, "structure": {"cell": {"a": 8.696, "c": 3.752}, "sites": [["Ti", "4g", 0.1819, 0.6819, 0], ["Ni", "4g", 0.3845, 0.8845, 0], ["Cu", "2a", 0, 0, 0], ["Al", "2c", 0, 0.5, 0.5], ["Al", "8j", 0.0617, 0.207, 0.5]], "relaxed_in": "r²SCAN", "starting_structure": "a calculated one from the Alexandria database"}, "ground_state": {"method": "r²SCAN", "program": "our DFT code", "energy_above_hull_meV_per_atom": 98, "magnetic_order": "none"}, "notes_on_the_results": {"notes": ["Within 1.5 eV of the Fermi level the density of states, per eV and atom and averaged over about 0.1 eV, is highest (0.89) at +1.30 eV. Within 1.5 eV of the Fermi level it is lowest (0.32) at −0.10 eV."]}, "run_times": {"this_property": ["Our DFT code, r²SCAN single point with density of states (20 atoms, 160 k-points, 1,152-point k-mesh for the density of states): 46 s on 16 vCPUs (Intel Xeon)."]}}